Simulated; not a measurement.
{"formula": "AgZn2GaTe4", "space_group": "I-42m", "property": "Seebeck coefficient against doping and temperature", "of": {"carriers": "holes"}, "method": {"name": "Boltzmann equation at a constant relaxation time, on HSE06's bands with spin–orbit coupling, as our own script fitted them to its levels and r²SCAN's", "program": "The DFT code and BoltzTraP2 26.3.1", "known_error": "In our only tests with gaps over 1 eV in r²SCAN, on three oxides and TiCoSb, whose gaps reach 2.2 eV, it fell short of all 14 measured coefficients, typically by a third."}, "notes": ["BoltzTraP2 interpolated the bands from 112 k-points that symmetry leaves distinct, and misses further points near the edges by about 1 meV.", "Each mass is that of one parabolic band with as many holes and the same conductivity or Seebeck coefficient.", "The values without an axis are for grains of all orientations side by side.", "While one sign of carrier conducts, the coefficient depends on how the relaxation time changes with energy, and not on its length. The second set of values has scattering in proportion to the density of states, which in doped crystals missed measurements by more, nearly always falling short, and sometimes had the wrong sign.", "The highest power factor is sought among the dopings of 10¹⁷ to 10²¹ per cm³ that give the coefficient the carriers' own sign, and leave the Fermi level within 0.5 eV of the gap.", "Doping only moves the Fermi level in the static crystal's bands, which is crude at 10²¹ per cm³. Phonon drag and polarons are left out, and whether the crystal can be so doped or so heated isn't calculated.", "The remaining notes are on the crystal's structure and ground state.", "r²SCAN+rVV10 puts Cu's and Ag's filled d levels too high, so such a compound's gap is typically 0.6 to 1.1 eV too narrow, and can close.", "With spin–orbit coupling a gap in r²SCAN+rVV10 is usually too narrow, so it needn't be nearer the real one than the gap without."], "caution": "Some of these results are doubtful; see the notes after them.", "structure": {"cell": {"a": 6.201, "c": 12.104}, "sites": [["Ag", "2a", 0, 0, 0], ["Zn", "4d", 0, 0.5, 0.25], ["Ga", "2b", 0, 0, 0.5], ["Te", "8i", 0.2411, 0.2411, 0.3717]], "relaxed_in": "r²SCAN+rVV10", "starting_structure": "a guess, made by putting other elements into a structure that a learned potential had relaxed, and scaling its cell"}, "values": {"net_doping_per_cm3": [1e+18, 1e+19, 1e+20, 1e+21], "seebeck_coefficient_microvolt_per_K": {"300 K": [447, 257, 99, 29], "600 K": [548, 352, 170, 58], "900 K": [608, 411, 223, 85]}, "seebeck_coefficient_with_scattering_by_density_of_states_microvolt_per_K": {"300 K": [359, 184, 60, 5], "600 K": [476, 283, 114, 14], "900 K": [536, 340, 156, 26]}, "seebeck_coefficient_by_axis_microvolt_per_K": {"a": {"300 K": [452, 259, 99, 29], "600 K": [549, 352, 170, 59], "900 K": [609, 412, 223, 85]}, "c": {"300 K": [439, 252, 99, 29], "600 K": [546, 350, 170, 57], "900 K": [608, 411, 222, 85]}}, "conductivity_over_relaxation_time_1e18_per_ohm_m_s": {"300 K": [0.059, 0.59, 5.6, 42], "600 K": [0.055, 0.55, 5.3, 41], "900 K": [0.051, 0.51, 5.0, 39]}, "conductivity_over_relaxation_time_by_axis_1e18_per_ohm_m_s": {"a": {"300 K": [0.058, 0.58, 5.6, 42], "600 K": [0.055, 0.55, 5.3, 41], "900 K": [0.051, 0.51, 5.0, 39]}, "c": {"300 K": [0.062, 0.6, 5.6, 42], "600 K": [0.056, 0.56, 5.3, 41], "900 K": [0.052, 0.52, 5.0, 39]}}, "undoped_seebeck_coefficient_microvolt_per_K": {"900 K": -463}, "undoped_seebeck_coefficient_with_scattering_by_density_of_states_microvolt_per_K": {"900 K": -826}, "undoped_seebeck_coefficient_by_axis_microvolt_per_K": {"a": {"900 K": -465}, "c": {"900 K": -459}}, "undoped_conductivity_over_relaxation_time_1e18_per_ohm_m_s": {"900 K": 0.00034}, "undoped_conductivity_over_relaxation_time_by_axis_1e18_per_ohm_m_s": {"a": {"900 K": 0.00034}, "c": {"900 K": 0.00034}}, "undoped_carriers_of_each_sign_per_cm3": {"900 K": 1500000000000000.0}, "fermi_level_below_the_valence_band_top_eV": {"300 K": [-0.06, 0.01, 0.11, 0.4], "600 K": [-0.19, -0.07, 0.08, 0.39], "900 K": [-0.34, -0.16, 0.04, 0.37]}, "conductivity_mass_in_electron_masses": {"300 K": [0.47, 0.48, 0.5, 0.67], "600 K": [0.51, 0.51, 0.53, 0.69], "900 K": [0.55, 0.55, 0.57, 0.72]}, "seebeck_mass_in_electron_masses": {"300 K": [0.7, 0.72, 0.77, 0.96], "600 K": [0.76, 0.77, 0.8, 0.99], "900 K": [0.81, 0.82, 0.84, 0.99]}, "highest_power_factor_over_relaxation_time_1e10_W_per_m_K2_s": {"300 K": 5.6, "600 K": 16, "900 K": 30}, "doping_at_that_power_factor_per_cm3": {"300 K": 7e+19, "600 K": 2e+20, "900 K": 4e+20}, "seebeck_coefficient_at_that_power_factor_microvolt_per_K": {"300 K": 123, "600 K": 128, "900 K": 125}, "gap_of_these_bands_eV": 1.5}, "ground_state": {"method": "r²SCAN+rVV10", "program": "dft", "energy_above_hull_meV_per_atom": 5, "magnetic_order": "none"}, "notes_on_the_results": {"notes": ["The bands are r²SCAN's, corrected by a fit to HSE06's own levels at 35 k-points. Near the edges the fit misses a point that is left out of it by about 1 meV, on average.", "The bands have a gap of 1.50 eV, against a gap of 1.05 eV in r²SCAN with spin–orbit coupling.", "Within 0.3 eV of their top, the valence bands have maxima at Γ (one valley) and at Γ (one valley, 0.03 eV lower).", "The undoped values hang on the gap, and the coefficient above all on the assumption that electrons and holes have the same relaxation time. At 900 K they hold only for a perfect crystal, since a real one's defects can outnumber so few carriers. At 900 K the coefficient can be tens of μV/K off, since the sums count no state over 18 kT from the Fermi level. At 300 and 600 K the gap is too wide for the sums to give them."]}, "run_times": {"this_property": ["r²SCAN single point, 2 runs (8 atoms): 11 s (36 k-points) and 13 s (200 k-points) on 4 vCPUs (AMD EPYC).", "r²SCAN single point with band energies, 2 runs (8 atoms, 36 k-points): 8 s (bands at 3 k-points) and 14 s (bands at 49 k-points) on 4 vCPUs (AMD EPYC).", "r²SCAN+SOC single point with band energies, 4 runs (8 atoms, 36 k-points): from 13 s (bands at 19 k-points) to 27 s (bands at 70 k-points) on 16 vCPUs (AMD EPYC), summing to 76 s.", "r²SCAN+SOC single point with band energies (8 atoms, 36 k-points, bands at 5 k-points): 30 s on 4 vCPUs (AMD EPYC).", "Gaussian-process model of a hybrid's correction to the bands, 3 runs: 1 to 2 s each on 4 vCPUs, summing to 5 s.", "HSE06+SOC single point with band energies, 2 runs (8 atoms, 16 k-points, light settings): 2.2 min (bands at 12 k-points) and 2.9 min (bands at 18 k-points) on 16 vCPUs (AMD EPYC).", "BoltzTraP2, band interpolation and Boltzmann transport (8 atoms, 12 bands, 112 irreducible k-points): 12 s on 4 vCPUs (AMD EPYC).", "BoltzTraP2, band interpolation and search for valleys (8 atoms, 12 bands, 112 irreducible k-points): 8 s on 4 vCPUs (AMD EPYC).", "Together these used 1.8 vCPU-hours."]}}